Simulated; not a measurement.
{"formula": "TlAcCl", "space_group": "R-3m", "property": "spin–orbit splittings at the band edges", "method": {"name": "r²SCAN with spin–orbit coupling", "program": "dft", "known_error": "In our tests on 11 semiconductors with no atom heavier than tellurium, r²SCAN's split-off energies were typically 5% under the measured ones (in Carrier and Wei, arXiv:cond-mat/0403409), while its gaps are usually too narrow, and its spin splittings have had only one test against measurement (Sakano et al., arXiv:1205.3005)."}, "notes": ["The bands, and so the gap, were made self-consistent with spin–orbit coupling, with no atom moved.", "The crystal has an inversion, which with time reversal keeps every level twofold, so no band's spins are split.", "Coordinates of k are in the reciprocal axes of the conventional cell.", "The remaining notes are on the crystal's structure and ground state.", "Without spin–orbit coupling, the gap in r²SCAN+rVV10 of a halide of Tl or Pb is typically about 10% too narrow.", "With spin–orbit coupling a gap in r²SCAN+rVV10 is usually too narrow, so it needn't be nearer the real one than the gap without."], "values": {"r²SCAN_gap_without_the_coupling_eV": 0.83, "r²SCAN_gap_with_the_coupling_eV": 0.63, "valence_top_at": "zone-boundary point k = (0, 0, 1.5)", "conduction_bottom_at": "zone-boundary point k = (0, 0, 1.5)", "valence_split_off_energy_eV": 0.87, "valence_spin_splitting_meV": 0, "valence_spin_splitting_coefficient_α_eV_Å": 0, "conduction_spin_splitting_meV": 0, "conduction_spin_splitting_coefficient_α_eV_Å": 0}, "structure": {"cell": {"a": 4.852, "c": 27.343}, "sites": [["Tl", "6c", 0, 0, 0.1463], ["Ac", "6c", 0, 0, 0.4163], ["Cl", "6c", 0, 0, 0.3]], "relaxed_in": "r²SCAN+rVV10", "starting_structure": "a calculated one from the Alexandria database"}, "ground_state": {"method": "r²SCAN+rVV10", "program": "dft", "energy_above_hull_meV_per_atom": 48, "magnetic_order": "none"}, "notes_on_the_results": {"notes": ["Without the coupling, the valence edge at the zone-boundary point k = (0, 0, 1.5) has three levels within 119 meV. With it, the second pair of levels there lies 22 meV lower than the first, and the third 890 meV lower. That fits one threefold level which the crystal field has split, with a split-off energy of 874 meV, though the levels' orbitals weren't examined.", "Without the coupling, the conduction edge isn't a threefold level that lies clear of the other bands, so it gets no split-off energy."]}, "run_times": {"this_property": ["r²SCAN single point, 2 runs (6 atoms): 6 s (50 k-points) and 24 s (256 k-points) on 4 vCPUs (Intel Xeon).", "r²SCAN single point with band energies, 3 runs (6 atoms, 196 k-points): from 17 s (bands at 12 k-points) to 25 s (bands at 94 k-points) on 4 vCPUs (Intel Xeon), summing to 63 s.", "r²SCAN+SOC single point with band energies (6 atoms, 100 k-points, with a search for the band edges over many further k-points): 79 s on 16 vCPUs (Intel Xeon).", "Together these used 27 vCPU-minutes."]}}